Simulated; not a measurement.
{"formula": "Sb2Se3", "space_group": "Pnma", "property": "a dopant's or impurity's charge states, levels and formation energy", "of": {"defect": "interstitial Ag"}, "series": ["Guests between the atoms in Sb2Se3 (Pnma)", "Ag between the atoms in different crystals"], "results": {"r²SCAN+rVV10": {"method": {"name": "r²SCAN+rVV10 supercell at one k-point, searched from several starting structures in PBEsol, with more supplied afterwards, corrected for its size, and set against HSE06's band edges, with the energies of the states that are stable or nearly so from a larger supercell of 120 atoms at four k-points", "program": "VASP 6.6.1 for the supercells and the alignment of the band edges, and our DFT code for the host's permittivities, gap in HSE06 and competing phases, with our own scripts for the search, the relaxations and the size correction", "known_error": "As it's run here, against 10 measured levels of interstitials (all in Si or Ge), this method was 0.08 eV off on average, or 7% of the gap (18% at worst), where guessing mid-gap is 27% off. Any that it didn't find in the gap (2) count as at its edge. That passed our mark. As it's run here, against 33 measured levels of 4d and 5d metals on a site (21 in Si or Ge), this method was 0.18 eV off on average, or 14% of the gap (35% at worst), and mostly too high, where guessing mid-gap is 26% off. Any that it didn't find in the gap (5) count as at its edge. That passed our mark. The tests of the method as it's run here weren't blind: the calculation, and our rules for which values count, were refined after results on those cases had been seen, though nothing was fitted to them. Formation energies were checked only for 8 interstitial 3d metals in Si, and were 0.43 eV (16%) from measured ones on average, and mostly too low.", "formation_energies": "They are VASP's, all lowered by 0.02 eV, which is our DFT code's difference from it on single points at a charge of +1, each with its own elements. That is because VASP's PAW files here are lighter."}, "values": {"host_band_gap_in_HSE06_eV": 1.41, "stable_charges": [3, 1, -1, -3], "further_charges_may_be_stable": true, "transition_levels": [{"charges": "+3/+1", "above_valence_band_eV": 0.23, "below_conduction_band_eV": 1.18}, {"charges": "+1/-1", "above_valence_band_eV": 1.08, "below_conduction_band_eV": 0.33}, {"charges": "-1/-3", "above_valence_band_eV": 1.31, "below_conduction_band_eV": 0.1}], "formation_energy_with_fermi_level_at_valence_band_top_eV": {"+3": -0.63, "+2": -0.05, "+1": -0.17, "0": 1.11, "-1": 1.98, "-3": 4.61}, "formation_energy_with_fermi_level_in_mid_gap_eV": 0.53, "growth_for_these_energies": {"favours_the_defect": "most", "chemical_potentials_from_elements_at_0_K_eV": {"Ag": 0.0}, "in_equilibrium_with": ["elemental Ag"]}}, "bader_charges": {"method": "Bader's partition of r²SCAN+rVV10's density in our DFT code, on VASP's structures and spins, in units of e. They are usually much smaller than formal charges.", "by_the_cell's_charge": {"+3": {"guest": 0.32, "nearest_neighbours": [{"element": "Se", "count": 4, "mean_charge": -0.55, "in_the_perfect_crystal": -0.66}]}, "+1": {"guest": 0.27, "nearest_neighbours": [{"element": "Sb", "count": 2, "mean_charge": 0.95, "in_the_perfect_crystal": 1.01}, {"element": "Se", "count": 3, "mean_charge": -0.66, "in_the_perfect_crystal": -0.68}]}, "−1": {"guest": 0.1, "nearest_neighbours": [{"element": "Sb", "count": 2, "in_the_perfect_crystal": 1.01}, {"element": "Se", "count": 3, "mean_charge": -0.67, "in_the_perfect_crystal": -0.66}]}, "−3": {"guest": 0.2, "nearest_neighbours": [{"element": "Sb", "count": 1, "mean_charge": 0.23, "in_the_perfect_crystal": 1.01}, {"element": "Se", "count": 3, "mean_charge": -0.69, "in_the_perfect_crystal": -0.67}]}}}, "second_code": {"method": "Our DFT code repeated the stable states in r²SCAN+rVV10 as single points on VASP's structures and spins, with its own PAW files and its own energies of the elements. It then searched each for a lower electronic state, with the spin free and the atoms held. The structures, the band edges, any change in a larger supercell and any hydrogen-like estimate are taken from the first calculation, so those aren't checked.", "levels_above_valence_band": {"(+3/+1)": {"VASP_eV": 0.23, "dft_eV": 0.23, "difference_as_percent_of_the_gap": 0.4}, "(+1/−1)": {"VASP_eV": 1.08, "dft_eV": 1.1, "difference_as_percent_of_the_gap": 1.4}}, "formation_energy_from_the_elements_in_mid_gap": {"VASP_eV": 0.55, "dft_eV": 0.53, "difference_as_percent": -3.6}, "search_by_charge": {"+3": "It found no state more than 0.05 eV lower.", "+1": "It found no state more than 0.05 eV lower.", "−1": "It found no state more than 0.05 eV lower.", "−3": "It found no state more than 0.05 eV lower."}}}, "HSE06": {"method": {"name": "HSE06 supercell at one k-point, with the atoms relaxed from where r²SCAN+rVV10 left them after a search in PBEsol, and from the structures that were supplied afterwards, and corrected for its size, with r²SCAN+rVV10's changes of energy in a larger supercell of 120 atoms at four k-points", "program": "Our DFT code, after the semilocal runs in VASP 6.6.1, with our own scripts for the search, the relaxations and the size correction", "known_error": "As it's run here, against 9 measured levels of interstitials (all in Si or Ge), this method was 0.13 eV off on average, or 12% of the gap (28% at worst), where guessing mid-gap is 26% off. Any that it didn't find in the gap (2) count as at its edge. That missed our pass mark, since it lacked over a fifth of the levels. It gave no value for 1 more. As it's run here, against 33 measured levels of 4d and 5d metals on a site (21 in Si or Ge), this method was 0.12 eV off on average, or 10% of the gap (32% at worst), and mostly too high, where guessing mid-gap is 26% off. Any that it didn't find in the gap (6) count as at its edge. That passed our mark. The tests of the method as it's run here weren't blind: the calculation, and our rules for which values count, were refined after results on those cases had been seen, though nothing was fitted to them."}, "values": {"host_band_gap_eV": 1.44, "stable_charges": null, "transition_levels": [{"charges": "+3/+1", "above_valence_band_eV": 0.28, "below_conduction_band_eV": 1.17}, {"charges": "+1/-1", "above_valence_band_eV": 1.2, "below_conduction_band_eV": 0.24}, {"charges": "-1/-3", "above_valence_band_eV": null, "below_conduction_band_eV": null}]}}, "DD-RSH-CAM": {"method": {"name": "DD-RSH-CAM supercell at one k-point, with the atoms relaxed from where r²SCAN+rVV10 left them after a search in PBEsol, and from the structures that were supplied afterwards, and corrected for its size, with r²SCAN+rVV10's changes of energy in a larger supercell of 120 atoms at four k-points", "program": "Our DFT code, after the semilocal runs in VASP 6.6.1, with our own scripts for the search, the relaxations and the size correction", "known_error": "As it's run here, against 9 measured levels of interstitials (all in Si or Ge), this method was 0.23 eV off on average, or 20% of the gap (54% at worst), and mostly too high, where guessing mid-gap is 26% off. Any that it didn't find in the gap (2) count as at its edge. That missed our pass mark, since it lacked over a fifth of the levels. It gave no value for 1 more. As it's run here, against 31 measured levels of 4d and 5d metals on a site (21 in Si or Ge), this method was 0.17 eV off on average, or 13% of the gap (32% at worst), and mostly too high, where guessing mid-gap is 25% off. Any that it didn't find in the gap (6) count as at its edge. That passed our mark. It gave no value for 2 more. The tests of the method as it's run here weren't blind: the calculation, and our rules for which values count, were refined after results on those cases had been seen, though nothing was fitted to them."}, "values": {"host_band_gap_eV": 1.37, "stable_charges": null, "transition_levels": [{"charges": "+3/+1", "above_valence_band_eV": 0.25, "below_conduction_band_eV": 1.12}, {"charges": "+1/-1", "above_valence_band_eV": 1.15, "below_conduction_band_eV": 0.22}, {"charges": "-1/-3", "above_valence_band_eV": null, "below_conduction_band_eV": null}]}}}, "formation_energy_from_the_elements_in_mid_gap": {"about": "The guest comes from its element at 0 K, and any atom that it replaces returns to its own, so no compound limits their chemical potentials. The Fermi level is in the middle of HSE06's gap, and each method has its own lowest charge there. The elements have r²SCAN's structures and magnetic orders in each method, but for weak moments and moves worth under 0.05 eV, and any change that r²SCAN found in a larger supercell is added in each. Unless it's noted otherwise, the r²SCAN and rev-vdW-DF2 values are VASP's, shifted by our DFT code's difference from it on single points in r²SCAN. The HSE06 value comes from the same code and supercells as its levels, with no dispersion forces. The rev-vdW-DF2 value comes from single points in VASP on r²SCAN's structures and spins, at each charge within 0.5 eV of the lowest in r²SCAN. HSE06's and rev-vdW-DF2's formation energies haven't been checked against measurements.", "r²SCAN+rVV10": {"program": "VASP, shifted towards our DFT code", "charge": 1, "energy_eV": 0.53}, "HSE06": {"no_value": "It isn't settled in this method."}, "rev-vdW-DF2": {"program": "VASP, shifted towards our DFT code", "charge": 1, "energy_eV": 0.56}, "agreement": {"on_the_sign": "they agree", "spread_eV": 0.03, "spread_as_percent_of_the_mean_size": 6}}, "explaining_quantities": {"about": "These are for the first supercell, and the charges that came out stable, except those whose energy is only an estimate. Each functional relaxes from the last one's structure, and stops once it's predicted to gain under 8 meV more (16 in r²SCAN, after its first step), so distances may be a few hundredths of an Å off its own minimum, or still the last one's. One k-point can split bonds that should be equal, by as much as 6% for a soft centre in a narrow gap, and so a splitting of that size doesn't show a real distortion. A guest's move off its site may be false too. Orbitals are Kohn–Sham ones at the supercell's one k-point, which misses the band edges, and count from that functional's own valence-band top with no correction for the cell's charge, so they aren't transition levels. The nearest atoms needn't all be bonded.", "host_band_edges_on_r²SCAN+rVV10's_structure_with_the_mean_potentials_aligned": {"r²SCAN+rVV10": {"valence_band_top_eV": 0.0, "conduction_band_bottom_eV": 1.09}, "HSE06": {"valence_band_top_eV": -0.21, "conduction_band_bottom_eV": 1.21}}, "host_static_permittivity_in_r²SCAN_principal_values": [12.8, 101.4, 108.6], "r²SCAN+rVV10": {"moments_and_shares": "within VASP's atomic spheres", "by_charge": {"+3": {"nearest_atoms_Å": {"Se": [2.52, 2.6, 2.79, 2.87]}, "largest_move_of_a_host_atom_Å": 1.57, "the_cell's_moment_μB": 0, "highest_filled_orbital": {"eV": 0.01, "percent_on_the_guest": 2}, "lowest_empty_orbital": {"eV": 1.17, "percent_on_the_guest": 2}}, "+1": {"nearest_atoms_Å": {"Se": [2.51, 2.57, 2.61], "Sb": [2.85, 2.98]}, "largest_move_of_a_host_atom_Å": 0.36, "the_cell's_moment_μB": 0, "highest_filled_orbital": {"eV": -0.08, "percent_on_the_guest": 2}, "lowest_empty_orbital": {"eV": 1.28, "percent_on_the_guest": 3}}, "-1": {"nearest_atoms_Å": {"Se": [2.62, 2.69, 2.72], "Sb": [2.76, 2.81, 3.22]}, "largest_move_of_a_host_atom_Å": 0.51, "the_cell's_moment_μB": 0, "highest_filled_orbital": {"eV": 0.52, "percent_on_the_guest": 11}, "lowest_empty_orbital": {"eV": 1.3, "percent_on_the_guest": 1}}, "-3": {"no_atom_moved_in_this_functional": true, "nearest_atoms_Å": {"Se": [2.58, 2.61, 2.64], "Sb": [2.78, 3.21]}, "largest_move_of_a_host_atom_Å": 1.75, "the_cell's_moment_μB": 0, "highest_filled_orbital": {"eV": 0.66, "percent_on_the_guest": 5}, "lowest_empty_orbital": {"eV": 1.38, "percent_on_the_guest": 1}}}}, "HSE06": {"moments_and_shares": "Hirshfeld's and Voronoi's, in our DFT code", "by_charge": {"+3": {"is_settled": false, "nearest_atoms_Å": {"Se": [2.53, 2.59, 2.83, 2.88]}, "largest_move_of_a_host_atom_Å": 1.56, "the_cell's_moment_μB": 0, "highest_filled_orbital": {"eV": 0.03, "percent_on_the_guest": 1}, "lowest_empty_orbital": {"eV": 1.63, "percent_on_the_guest": 2}}, "+1": {"is_settled": false, "nearest_atoms_Å": {"Se": [2.51, 2.58, 2.62], "Sb": [2.88, 3.0]}, "largest_move_of_a_host_atom_Å": 0.37, "the_cell's_moment_μB": 0, "highest_filled_orbital": {"eV": -0.09, "percent_on_the_guest": 1}, "lowest_empty_orbital": {"eV": 1.68, "percent_on_the_guest": 2}}, "-1": {"is_settled": false, "nearest_atoms_Å": {"Se": [2.63, 2.7, 2.73], "Sb": [2.77, 2.84, 3.26]}, "largest_move_of_a_host_atom_Å": 0.54, "the_cell's_moment_μB": 0, "highest_filled_orbital": {"eV": 0.62, "percent_on_the_guest": 10}, "lowest_empty_orbital": {"eV": 1.71, "percent_on_the_guest": 0}}, "-3": {"is_settled": false, "nearest_atoms_Å": {"Se": [2.59, 2.62, 2.65], "Sb": [2.81]}, "largest_move_of_a_host_atom_Å": 1.83, "the_cell's_moment_μB": 0, "highest_filled_orbital": {"eV": 0.73, "percent_on_the_guest": 4}, "lowest_empty_orbital": {"eV": 1.78, "percent_on_the_guest": 0}}}}, "DD-RSH-CAM": {"moments_and_shares": "Hirshfeld's and Voronoi's, in our DFT code", "by_charge": {"+3": {"is_settled": false, "nearest_atoms_Å": {"Se": [2.55, 2.62, 2.83, 2.88]}, "largest_move_of_a_host_atom_Å": 1.6, "the_cell's_moment_μB": 0, "highest_filled_orbital": {"eV": 0.03, "percent_on_the_guest": 1}, "lowest_empty_orbital": {"eV": 1.54, "percent_on_the_guest": 2}}, "+1": {"is_settled": false, "nearest_atoms_Å": {"Se": [2.52, 2.6, 2.63], "Sb": [2.91, 3.01]}, "largest_move_of_a_host_atom_Å": 0.37, "the_cell's_moment_μB": 0, "highest_filled_orbital": {"eV": -0.1, "percent_on_the_guest": 1}, "lowest_empty_orbital": {"eV": 1.61, "percent_on_the_guest": 2}}, "-1": {"is_settled": false, "nearest_atoms_Å": {"Se": [2.64, 2.71, 2.74], "Sb": [2.8, 2.86, 3.26]}, "largest_move_of_a_host_atom_Å": 0.53, "the_cell's_moment_μB": 0, "highest_filled_orbital": {"eV": 0.61, "percent_on_the_guest": 9}, "lowest_empty_orbital": {"eV": 1.63, "percent_on_the_guest": 0}}, "-3": {"is_settled": false, "nearest_atoms_Å": {"Se": [2.61, 2.64, 2.66], "Sb": [2.83, 3.24]}, "largest_move_of_a_host_atom_Å": 1.82, "the_cell's_moment_μB": 0, "highest_filled_orbital": {"eV": 0.69, "percent_on_the_guest": 3}, "lowest_empty_orbital": {"eV": 1.71, "percent_on_the_guest": 0}}}}}, "structure": {"host": {"relaxed_in": "r²SCAN+rVV10", "relaxed_by": "our DFT code", "cell": {"a": 12.011, "b": 3.989, "c": 11.609}, "sites": [["Sb", "4c", 0.0304, 0.25, 0.171], ["Sb", "4c", 0.3552, 0.25, 0.9615], ["Se", "4c", 0.0531, 0.25, 0.6286], ["Se", "4c", 0.2104, 0.25, 0.3061], ["Se", "4c", 0.3721, 0.25, 0.5542]], "starting_structure": "a measured one from the Crystallography Open Database"}, "defect_in_r²SCAN+rVV10": {"supercell_vectors_Å": [[0.0, 0.0, -11.609], [0.0, -11.966, 0.0], [-12.011, 0.0, 0.0]], "the_16_nearest_atoms_from_the_guest_by_charge_Å": {"+3": [["Se", 0.7, -1.92, 1.48], ["Se", -1.47, 0.55, -2.08], ["Se", -0.55, 2.62, 0.77], ["Se", 2.41, 0.81, -1.34], ["Sb", -1.47, 0.81, 2.77], ["Sb", -3.05, -1.41, -1.31], ["Sb", 1.29, -1.22, -3.3], ["Sb", 3.53, -1.18, 0.78], ["Sb", -2.8, 2.65, -0.75], ["Se", -3.73, 0.62, 1.53], ["Se", 1.08, -1.25, 3.74], ["Se", 2.45, -3.14, -1.28], ["Se", -1.44, -3.32, -2.09], ["Sb", 3.35, 2.8, 1.06], ["Sb", 1.25, 2.8, -3.29], ["Sb", -1.4, -3.53, 2.72]], "+1": [["Se", -2.05, 0.05, 1.44], ["Se", 1.11, -2.19, -0.72], ["Se", 1.1, 2.26, -0.7], ["Sb", 2.18, 0.08, 1.83], ["Sb", -0.14, 0.02, -2.98], ["Se", -2.79, -1.95, -1.56], ["Se", -2.79, 1.98, -1.56], ["Sb", -4.12, 0.02, -0.33], ["Se", 0.26, 0.01, 4.17], ["Se", 4.25, 0.05, 0.04], ["Sb", 3.49, -1.94, -1.75], ["Se", 2.34, 0.04, -3.72], ["Sb", 3.48, 2.06, -1.74], ["Se", -1.8, -3.93, 1.35], ["Sb", -2.58, -2.03, 3.22], ["Se", -1.8, 4.02, 1.36]], "-1": [["Se", 1.1, 0.0, 2.38], ["Se", -1.76, 2.03, -0.2], ["Se", -1.8, -2.02, -0.2], ["Sb", 1.91, -1.82, -0.8], ["Sb", 2.01, 1.81, -0.74], ["Sb", -2.51, 0.02, -2.03], ["Se", 0.33, 2.04, -3.05], ["Se", 0.31, -2.02, -3.09], ["Se", -2.71, 0.03, 2.73], ["Se", 3.44, -0.03, -1.96], ["Sb", -0.02, 2.04, 3.95], ["Sb", -0.02, -2.04, 3.96], ["Se", 1.05, 3.92, 1.93], ["Se", 1.03, -3.92, 1.96], ["Sb", -3.92, 2.03, 1.4], ["Sb", -3.96, -1.96, 1.41]], "-3": [["Se", -0.09, -2.41, -0.92], ["Se", 0.97, -0.15, 2.42], ["Se", 0.05, 2.36, -1.18], ["Sb", -2.64, 0.78, 0.41], ["Sb", 2.71, -0.33, -1.69], ["Se", -3.23, -0.07, -2.13], ["Sb", -1.72, 3.56, 0.29], ["Se", 3.7, 1.62, 0.39], ["Se", 3.61, -2.36, 0.26], ["Se", 1.94, 1.67, -3.51], ["Se", -2.37, 1.83, 3.21], ["Sb", -1.39, -4.13, 0.51], ["Sb", -1.92, -2.18, -3.33], ["Sb", 0.13, 1.85, 4.01], ["Se", -2.33, -2.09, 3.14], ["Se", 0.76, 3.76, 2.23]]}}}, "notes": {"on all the methods": ["Charges from +3 to −3 were calculated, in a supercell of 60 atoms whose images lie 11.6 Å apart. There, at one mean-value k-point, away from Γ, VASP relaxed 170 defect structures with PBEsol, and then, with r²SCAN+rVV10, the best at each charge that the defect held. A relaxation stops, often at its first step in the second functional, once it is predicted to gain under 4 meV more in the first or 8 meV in the second (16 after its first step), and that gain is counted. One that runs out of steps may have up to 50 meV left. The size correction (after Kumagai and Oba) uses a static permittivity of 13 to 109 by axis. Of the structures in PBEsol, 120 began from random places, at charges of +3, +2, +1, 0 and −1, and 47 of these came to no usable end. An earlier best structure at each such charge was also relaxed further in PBEsol, towards a tolerance of 0.2 meV. Where PBEsol left other forms near the best there, the lowest few were relaxed in r²SCAN+rVV10 too. Last, nine in PBEsol began from the best structure of a nearby charge. That stage, with its finds carried to nearby charges, lowered the first supercell's own state by 0.50 eV at +3. After all that, two more structures were supplied, since other runs of ours suggested a lower state or a further stable charge. At −2 and −3 there were two that we had reached by relaxations, at this charge or others, from a starting structure with the guest in a host atom's place and that atom beside it. Each was relaxed in r²SCAN+rVV10 in the first supercell and, if it was sound there, in the larger one, which decides. At −3 it gave the only state that the defect holds by itself in r²SCAN+rVV10. At −2 it came to no usable end in r²SCAN+rVV10. This study's search in PBEsol hadn't reached −2 and −3. Each form that we had reached so was also tried in PBEsol at any nearby charge where it seemed promising, and only the best were supplied.", "But for what was supplied, only its likeliest places and some random ones were calculated, so a lower one may have been missed.", "A guest that takes a host atom's site, and leaves that atom between the others, can count as this defect too, but the search often misses such forms. The values aren't compared with those of the two as separate defects, which may cost less.", "Only the nearest neighbours are listed, so longer bonds may be left out.", "Every value leaves out spin–orbit coupling, which in r²SCAN+rVV10 narrows the host's gap by 0.09 eV (8%).", "The host was relaxed with its symmetry kept. On a coarser k-mesh that both codes took, VASP's gap with the supercell's PAW files differs from our DFT code's in HSE06 by −0.030 eV (−2.1%), and in DD-RSH-CAM by −0.054 eV (−4.0%). The conduction-band bottom is set by our DFT code's gap, so depths below it from VASP's cells would change by as much against VASP's own.", "DD-RSH-CAM's share of exact exchange comes from the electronic permittivity in r²SCAN, and wasn't made self-consistent. Fitted to the screening in the random-phase approximation on r²SCAN's bands, its inverse range is 1.19 Å⁻¹.", "The search can still miss a lower structure. In 91 settled defects of a random sample, twelve further random starting structures at each charge that they held lowered the least energy at some Fermi level by over 0.1 eV in 11, in r²SCAN's first supercell. The median of those falls was 0.4 eV (17% of the gap), and the largest 1.9 eV. Counting unstable charges too, 27 of 424 states fell by over 0.1 eV. This record's search had one more round than was tested there, and how often that still misses a structure wasn't measured.", "To scale any error here, 0.1 eV is 7.1% of this crystal's gap in HSE06. The tests and other runs of ours that the methods' notes cite mostly used earlier builds of the programs."], "on r²SCAN+rVV10": ["Aligned by the mean electrostatic potential, HSE06's valence-band top lies 0.21 eV below r²SCAN+rVV10's, and its conduction-band bottom 0.12 eV above r²SCAN+rVV10's, whose gap is 1.09 eV with the supercell's settings. Unless it is said below, a deep level stays put while those edges move, so its depth changes by that edge's shift.", "With r²SCAN+rVV10, VASP also relaxed the states that are stable or nearly so in a larger supercell, of 120 atoms whose images lie 16.7 Å apart, and corrected them likewise. That changed their energies by +0.14 eV at +3, +0.09 eV at +2, +0.01 eV at +1, +0.02 eV at 0, +0.01 eV at −1 and +0.10 eV at −3. In that cell they and the perfect crystal were last relaxed with four k-points in place of one, which by itself changed their energies by up to 0.02 eV, except that a state with a trapped or a widely spread carrier kept one, and takes that change from a state without it. The results include those changes, while the structures and the relaxation that follows a capture are the first cell's. Any other charge takes the change of the nearest one that was repeated. Counting from the valence-band top, the first cell alone gave (+3/+1) at 0.29 eV; (+1/−1) at 1.08 eV; (−1/−3) unsettled at 1.27 eV.", "The level (+3/+1) takes more than one electron at once (negative U), and there the charge +2 lies 0.35 eV higher. The level (+1/−1) takes more than one electron at once (negative U), and there the charge 0 lies 0.21 eV higher. The level (−1/−3) is where those two charges cross, but the charge −2 may be stable between them, since its hole might trap itself in so polar a crystal, and no distortion that would trap it was calculated. The charge of −1 may not be stable at all, since the state at a charge of −2 may lie lower.", "At a charge of +1, it has 3 Se at 2.51 to 2.61 Å and 2 Sb at 2.85 to 2.98 Å. At a charge of +3, it has 4 Se at 2.52 to 2.87 Å, and one Se atom has moved 1.6 Å away from it, and two Se have formed a bond of 2.39 Å. At a charge of −1, it has 3 Se at 2.62 to 2.72 Å and 2 Sb at 2.76 to 2.81 Å. At a charge of −3, it has 3 Se at 2.58 to 2.64 Å and 1 Sb at 2.78 Å, and one Sb atom has moved 1.8 Å away from it.", "The following capture's numbers are only for information, and aren't settled, since a carrier has a wide orbital, which so small a cell confines. At a charge of +3 the defect can capture an electron from the conduction-band bottom, which frees 0.83 eV. Its luminescence isn't settled, since with the atoms held the charge of +2 didn't stay on the defect. The atoms then rearrange, by 27.9 amu^½ Å in mass-weighted distance. An atom moves by 1.5 Å or more, even to the nearest copy of the final structure. Any error in HSE06's gap passes into these energies. This capture is at the level (+3/+2), 0.58 eV above the valence-band top and 0.83 eV below the conduction-band bottom. That isn't among the levels above, since the state at a charge of +2 misses being stable by 0.35 eV where it comes nearest. In that state, with one unpaired electron and 46% of the atoms' spin on five Se and one Ag, it has 4 Se at 2.57 to 2.77 Å and 1 Sb at 2.69 Å.", "Where Ag has a partly filled d or f shell, its levels are less sure, since r²SCAN misplaces such a shell. That near the valence-band top, and at so high a charge, (+3/+1) may not lie in the gap at all, given the error of the correction for the cell's size. The study stops at a charge of −3, though the defect may have room for more electrons. So a level may be missing, and the formation energy too high where the Fermi level is high.", "These further numbers aren't settled. With a calculated band mass of 0.64 free-electron masses, a hydrogen-like model would bind the hole at a charge of −2 by roughly 0.029 eV.", "With the Fermi level less than 0.21 eV above the valence-band top its energy is below zero, so it would form until it had pushed the Fermi level back.", "The level (−1/−3) lies inside r²SCAN's own conduction band, and would leave the gap if it moved with that edge to HSE06's. The level (−1/−3) lies so near the conduction-band bottom that the charge −3 may not be stable.", "The chemical potentials rest on energies at 0 K in r²SCAN+rVV10, by our DFT code, of the elements, the host and any competing phases, each relaxed within its symmetry and searched for lower magnetic states in small cells. Those phases were picked from lists of known and predicted crystals by earlier calculations and learned potentials' estimates, so one may have been missed. Unmeasured cells that seem to be only the host with a little of the guest weren't counted."], "on HSE06": ["Our DFT code then relaxed the perfect cell and seven of the defect's structures in HSE06, on the same lattice but without dispersion forces. The perfect cell's atoms moved by up to 0.03 Å, which gained 0.14 eV, and the defect's structures were given the same moves beforehand. The valence-band top and the gap of 1.44 eV are HSE06's by our DFT code for the crystal's own cell, whose atoms were relaxed likewise, but on a k-mesh and with its symmetry kept. That widened the gap by 0.03 eV.", "At each structure's end our DFT code searched for a lower electronic state, with the net spin free. The atoms were held in that search, so it can miss a state that is lower only once they have moved. For the states that count it found none more than 0.03 eV lower.", "Last, this hybrid relaxed the defect straight from each supplied structure. At −3 that gave the state that counts, whose gain on relaxing is from there. At −2 that came to no usable end.", "With r²SCAN+rVV10, VASP also relaxed the states that are stable or nearly so in a larger supercell, of 120 atoms whose images lie 16.7 Å apart, and corrected them likewise. That changed their energies by +0.14 eV at +3, +0.09 eV at +2, +0.01 eV at +1, +0.02 eV at 0, +0.01 eV at −1 and +0.10 eV at −3. In that cell they and the perfect crystal were last relaxed with four k-points in place of one, which by itself changed their energies by up to 0.02 eV, except that a state with a trapped or a widely spread carrier kept one, and takes that change from a state without it. HSE06 wasn't run in that cell, and its energies at those charges are given the same changes. Any other charge takes the change of the nearest one that was repeated.", "As the Fermi level rises through the gap, the defect's charge seems to go from +3 to +1, then −1, then −3. (+3/+1) lies 0.28 eV above the valence-band top and 1.17 eV below the conduction-band bottom. It takes more than one electron at once (negative U), and there the charge +2 lies 0.33 eV higher. (+1/−1) lies 1.20 eV above the valence-band top and 0.24 eV below the conduction-band bottom. It takes more than one electron at once (negative U), and there the charge 0 lies 0.24 eV higher by a hydrogen-like estimate. (−1/−3) isn't settled: at a charge of −2, its hole might trap itself in so polar a crystal, and no distortion that would trap it was calculated. Whatever that state's energy, the charges −1 and −3 cross 1.35 eV above the valence-band top and 0.09 eV below the conduction-band bottom. The charge of −1 may not be stable at all, since the state at a charge of −2 may lie lower.", "Counting from the valence-band top, the study from r²SCAN+rVV10's energies, in HSE06's gap of 1.41 eV on r²SCAN's structure, has (+3/+1) at 0.23 eV; (+1/−1) at 1.08 eV; (−1/−3) unsettled at 1.31 eV.", "At a charge of +1, it has 3 Se at 2.51 to 2.62 Å and 2 Sb at 2.88 to 3.00 Å. At a charge of +3, it has 4 Se at 2.53 to 2.88 Å, and one Se atom has moved 1.6 Å away from it, and two Se have formed a bond of 2.37 Å. At a charge of −1, it has 3 Se at 2.63 to 2.73 Å and 2 Sb at 2.77 to 2.84 Å. At a charge of −3, it has 3 Se at 2.59 to 2.65 Å and 1 Sb at 2.81 Å, and one Sb atom has moved 1.8 Å away from it.", "The defect's own relaxation in HSE06 gained 0.07 eV at +3, 0.03 eV at +2, 0.02 eV at +1, 0.01 eV at 0, 0.03 eV at −1 and 0.05 eV at −3.", "The following capture's numbers are only for information, and aren't settled, since one of its two states isn't counted as stable. At a charge of +3 the defect can capture an electron from the conduction-band bottom, which frees 0.83 eV. Its luminescence isn't settled, since with the atoms held the charge of +2 didn't stay on the defect, so these numbers are only for information. The atoms then rearrange, by 28.1 amu^½ Å in mass-weighted distance, and give 0.98 eV to phonons, which is more than that, so it gives off no light. An atom moves by 1.5 Å or more, even to the nearest copy of the final structure. Any error in HSE06's gap passes into these energies. So this capture's relaxation probably includes a step from one well to another, which one pair of parabolas doesn't describe, and no phonon energy, Huang–Rhys factor, barrier or width is given. This capture is at the level (+3/+2), 0.61 eV above the valence-band top and 0.83 eV below the conduction-band bottom. That isn't among the levels above, since the state at a charge of +2 misses being stable by 0.33 eV where it comes nearest. In that state, with one unpaired electron and 47% of the atoms' spin on five Se and one Ag, it has 4 Se at 2.58 to 2.79 Å and 1 Sb at 2.70 Å.", "Where Ag has a partly filled d or f shell, its levels are less sure, since its starting structures and spins come mostly from semilocal functionals, and a hybrid too can misplace such a shell. That near the valence-band top, and at so high a charge, (+3/+1) may not lie in the gap at all, given the error of the correction for the cell's size. The study stops at a charge of −3, though the defect may have room for more electrons. So a level may be missing where the Fermi level is high."], "on DD-RSH-CAM": ["Our DFT code then relaxed the perfect cell and seven of the defect's structures in DD-RSH-CAM, on the same lattice but without dispersion forces. The perfect cell's atoms moved by up to 0.03 Å, which gained 0.07 eV, and the defect's structures were given the same moves beforehand. The valence-band top and the gap of 1.37 eV are DD-RSH-CAM's by our DFT code for the crystal's own cell, whose atoms were relaxed likewise, but on a k-mesh and with its symmetry kept. That widened the gap by 0.02 eV. DD-RSH-CAM's share of exact exchange falls from 100% at short range to 7% at long range, which is the inverse of the crystal's electronic permittivity, and is half way between at 0.4 Å.", "At each structure's end our DFT code searched for a lower electronic state, with the net spin free. The atoms were held in that search, so it can miss a state that is lower only once they have moved. For the states that count it found none more than 0.03 eV lower.", "Last, this hybrid relaxed the defect straight from each supplied structure. At −3 that gave the state that counts, whose gain on relaxing is from there. At −2 that came to no usable end.", "With r²SCAN+rVV10, VASP also relaxed the states that are stable or nearly so in a larger supercell, of 120 atoms whose images lie 16.7 Å apart, and corrected them likewise. That changed their energies by +0.14 eV at +3, +0.09 eV at +2, +0.01 eV at +1, +0.02 eV at 0, +0.01 eV at −1 and +0.10 eV at −3. In that cell they and the perfect crystal were last relaxed with four k-points in place of one, which by itself changed their energies by up to 0.02 eV, except that a state with a trapped or a widely spread carrier kept one, and takes that change from a state without it. DD-RSH-CAM wasn't run in that cell, and its energies at those charges are given the same changes. Any other charge takes the change of the nearest one that was repeated.", "As the Fermi level rises through the gap, the defect's charge seems to go from +3 to +1, then −1, then −3. (+3/+1) lies 0.25 eV above the valence-band top and 1.12 eV below the conduction-band bottom. It takes more than one electron at once (negative U), and there the charge +2 lies 0.29 eV higher. (+1/−1) lies 1.15 eV above the valence-band top and 0.22 eV below the conduction-band bottom. It takes more than one electron at once (negative U), and there the charge 0 lies 0.22 eV higher by a hydrogen-like estimate. (−1/−3) isn't settled: at a charge of −2, its hole might trap itself in so polar a crystal, and no distortion that would trap it was calculated. Whatever that state's energy, the charges −1 and −3 cross 1.29 eV above the valence-band top and 0.09 eV below the conduction-band bottom. The charge of −1 may not be stable at all, since the state at a charge of −2 may lie lower.", "Counting from the valence-band top, the study from r²SCAN+rVV10's energies, in HSE06's gap of 1.4 eV, has (+3/+1) at 0.23 eV; (+1/−1) at 1.08 eV; (−1/−3) unsettled at 1.31 eV. That puts (+3/+1) 1.18 eV and (+1/−1) 0.33 eV below HSE06's conduction-band bottom.", "At a charge of +1, it has 3 Se at 2.52 to 2.63 Å and 2 Sb at 2.91 to 3.01 Å. At a charge of +3, it has 4 Se at 2.55 to 2.88 Å, and one Se atom has moved 1.6 Å off its site, and two Se have formed a bond of 2.37 Å. At a charge of −1, it has 3 Se at 2.64 to 2.74 Å and 2 Sb at 2.80 to 2.86 Å. At a charge of −3, it has 3 Se at 2.61 to 2.66 Å and 1 Sb at 2.83 Å, and one Sb atom has moved 1.8 Å away from it.", "The defect's own relaxation in DD-RSH-CAM gained 0.04 eV at +3, 0.03 eV at +2, 0.03 eV at +1, 0.02 eV at 0, 0.03 eV at −1 and 0.04 eV at −3.", "The following capture's numbers are only for information, and aren't settled, since one of its two states isn't counted as stable. At a charge of +3 the defect can capture an electron from the conduction-band bottom, which frees 0.84 eV. Its luminescence isn't settled, since with the atoms held the charge of +2 didn't stay on the defect, so these numbers are only for information. The atoms then rearrange, by 28.1 amu^½ Å in mass-weighted distance, and give 0.94 eV to phonons, which is more than that, so it gives off no light. An atom moves by 1.5 Å or more, even to the nearest copy of the final structure. Any error in DD-RSH-CAM's gap passes into these energies. So this capture's relaxation probably includes a step from one well to another, which one pair of parabolas doesn't describe, and no phonon energy, Huang–Rhys factor, barrier or width is given. This capture is at the level (+3/+2), 0.53 eV above the valence-band top and 0.84 eV below the conduction-band bottom. That isn't among the levels above, since the state at a charge of +2 misses being stable by 0.29 eV where it comes nearest. In that state, with one unpaired electron and 35% of the atoms' spin on five Se and one Ag, it has 4 Se at 2.60 to 2.82 Å and 1 Sb at 2.73 Å, and one Sb atom has moved 0.7 Å away from it.", "Where Ag has a partly filled d or f shell, its levels are less sure, since its starting structures and spins come mostly from semilocal functionals, and a hybrid too can misplace such a shell. That near the valence-band top, and at so high a charge, (+3/+1) may not lie in the gap at all, given the error of the correction for the cell's size. The study stops at a charge of −3, though the defect may have room for more electrons. So a level may be missing where the Fermi level is high."]}, "run_times": ["HSE06 single point, with a search for lower states, in our DFT code, 2 runs (60 to 61 atoms): 733 to 1,031 s each on 8 vCPUs (Intel Xeon).", "HSE06 relaxation, with a search for lower states, in our DFT code, 6 runs (60 to 61 atoms): 461 to 1,508 s each on 8 vCPUs (AMD EPYC, Intel Xeon).", "HSE06 band edges of the host in our DFT code, 2 runs (20 atoms): 35 to 47 s each on 16 vCPUs (AMD EPYC).", "HSE06 relaxation of the host's own cell in our DFT code (20 atoms): 90 s on 8 vCPUs (AMD EPYC).", "DD-RSH-CAM single point, with a search for lower states, in our DFT code, 2 runs (60 to 61 atoms): 1,144 to 1,238 s each on 8 vCPUs (Intel Xeon).", "DD-RSH-CAM relaxation, with a search for lower states, in our DFT code, 7 runs (60 to 61 atoms): 625 to 3,510 s each on 8 vCPUs (AMD EPYC, Intel Xeon).", "DD-RSH-CAM band edges of the host in our DFT code, 2 runs (20 atoms): 53 to 59 s each on 16 vCPUs (AMD EPYC).", "DD-RSH-CAM relaxation of the host's own cell in our DFT code (20 atoms): 147 s on 8 vCPUs (AMD EPYC).", "HSE06 relaxation, with a search for lower states, in our DFT code, 2 runs (61 atoms): 16 to 29 s each on one H100.", "DD-RSH-CAM relaxation, with a search for lower states, in our DFT code, 2 runs (61 atoms): 32 to 40 s each on one H100.", "HSE06 single point of a reference in our DFT code (1 atoms): 9 s on 8 vCPUs (AMD EPYC).", "r²SCAN+rVV10 single point, with a search for lower states, in our DFT code, 5 runs (60 to 61 atoms): 62 to 221 s each on 8 vCPUs (AMD EPYC, AMD EPYC 9755, Intel Xeon).", "r²SCAN+rVV10 single point of a reference in our DFT code (1 atoms): 4 s on 8 vCPUs (AMD EPYC)."]}